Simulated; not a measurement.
{"formula": "Rb3Cu2PdCl9", "space_group": "P-3m1", "property": "magnetic ordering temperature, exchange couplings and magnons", "method": {"name": "r²SCAN linear response, with a classical Monte Carlo", "program": "The DFT code and UppASD 6.0.2"}, "notes": ["These values belong to the calculated collinear order, which may well not be the real one, and another order would have others.", "The spins are turned slightly, with all the electrons free to relax, and the energy is mapped on E = −Σ J e·e over pairs of unit vectors, so a positive J favours parallel spins.", "The response leaves out the U with which the crystal was relaxed.", "The Curie–Weiss temperature is much rougher than an ordering temperature, and can have the wrong sign where couplings compete.", "A coupling's neighbours are the number of such pairs that an atom of its first site has, on average.", "The remaining notes are on the crystal's structure and ground state.", "r²SCAN+U can choose the wrong magnetic order, or give one to a crystal that really has none."], "caution": "Some of these results are doubtful; see the notes after them.", "values": {"curie_temperature_K": 219, "mean_field_temperature_K": 275, "curie_weiss_temperature_K": 275, "model_keeps_the_order": true, "magnon_bandwidth_meV": 438, "mean_spins_by_hirshfeld_partitioning_μB": {"Pd": 0.45}, "chief_couplings": [{"pair": "Pd–Pd", "distance_Å": 6.93, "neighbours": 6, "J_meV": 8.1}, {"pair": "Pd–Pd", "distance_Å": 8.45, "neighbours": 2, "J_meV": 3.6}, {"pair": "Pd–Pd", "distance_Å": 10.93, "neighbours": 12, "J_meV": 1.3}, {"pair": "Pd–Pd", "distance_Å": 12.01, "neighbours": 6, "J_meV": -0.31}]}, "structure": {"cell": {"a": 6.932, "c": 8.454}, "sites": [["Rb", "1a", 0, 0, 0], ["Rb", "2d", "1/3", "2/3", 0.3266], ["Cu", "2d", "1/3", "2/3", 0.8424], ["Pd", "1b", 0, 0, 0.5], ["Cl", "3e", 0.5, 0, 0], ["Cl", "6i", 0.1655, 0.8345, 0.6648]], "relaxed_in": "r²SCAN+U (U = 3 eV on Cu)", "starting_structure": "a calculated one from the Alexandria database"}, "ground_state": {"method": "r²SCAN+U", "program": "dft", "energy_above_hull_meV_per_atom": 16, "magnetic_order": "ferrimagnetic"}, "notes_on_the_results": {"notes": ["An oxide or a halide without a gap is often a false metal, whose couplings can be far from the real crystal's.", "In this calculation it is a metal. The moment on Cu (0.23 μB) counts as induced, and not as a spin. Induced moments are by Hirshfeld's partitioning. The spins of Pd are given the atoms' own moments, by Hirshfeld's partitioning, since the DFT code's figure for the moment that turns with each is much smaller, or of the other sign. The magnons depend on that choice, and are rough.", "All of one atom's couplings add up to: Pd +71.0 meV. The model fades them out between 12 and 24 Å, and each sum is of the faded ones, though the chief couplings are given whole.", "In the model this order is stable against every small turn, so no spiral, canting or other order lies lower.", "Moments this small change their size as they turn, which the model leaves out, so the temperatures may be wrong by a factor of two or more.", "The magnons are from linear spin-wave theory without anisotropy, and the stiffness D of ħω = Dq² is 72600 meV Å², the geometric mean of three principal values that run from 67000 to 85000. That is an exchange stiffness A of 1.8 pJ/m. The stiffness is for the crystal's own net moment, which is 0.05 times the sum of the model's spins. With the two so far apart, neither stiffness is given as a value. The higher magnons would be broadened by the electrons' spin flips. The model holds these small moments at a fixed size, so its magnons may be far off.", "The response is on a k-mesh of 288 points, with a smearing of 0.1 eV.", "A metal's distant couplings converge slowly. In our test on 142 metals of up to 16 atoms, by the force theorem, a k-mesh 1.5 times as fine, with the couplings faded out by 36 Å, changed the mean-field temperature by a median 1%. It changed those stiffnesses and magnon speeds that we would give as values by a median 3%, and one in ten by over 14%, and it reversed the order's stability against small turns in 9 of the metals.", "The remaining notes are on the crystal's structure and ground state.", "The crystal comes out as a metal with its U, which suits insulators: a U favours moments, and an order of charges or orbitals that would open a gap can be missed."]}, "run_times": {"this_property": ["r²SCAN single point (15 atoms, 4×4×4 k-mesh, spin-polarised, light settings): 19 s on 4 vCPUs (Intel Xeon).", "r²SCAN single point with exchange couplings (15 atoms, 288 k-points, spin-polarised): 4.1 min on 8 vCPUs (Intel Xeon).", "UppASD, classical Heisenberg Monte Carlo temperature scan with the model's ground state and spin waves (1 spin and 74 couplings per cell, supercells of some thousands of spins): 2.0 min on 2 vCPUs (AMD EPYC).", "Together these used 38 vCPU-minutes."]}}